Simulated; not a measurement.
{"title": "First ligand exchange, on α-cristobalite SiO₂(101) with 4.9 single silanols per nm²: SiMe₃(OMe) binds at O–H and loses OMe as MeOH, helped by one NH₃ from the gas, which passes the proton on", "sort": "first ligand exchange", "process": "Steps of this sort occur in an inhibitor's adsorption for area-selective deposition. These molecules and this surface are one of many combinations that were calculated for comparison, and need not be a working process.", "equation": "O–H* + SiMe₃(OMe) + NH₃ → O–SiMe₃* + MeOH + NH₃", "notation": "A star marks what is bound to the surface. Me is methyl and OMe is methoxo. Energies from the gas include the helping molecule's own adsorption.", "surface": "α-cristobalite SiO₂(101) with 4.9 single silanols per nm²", "molecules": ["SiMe₃(OMe), methoxytrimethylsilane", "NH₃, ammonia", "MeOH, methanol"], "series": [{"series": "on α-cristobalite SiO₂(101) with 4.9 single silanols per nm²: SiMe₃L binds at O–H and loses L as HL, helped by one NH₃ from the gas, which passes the proton on", "what_changes": "the ligand L", "here": "OMe"}, {"series": "on α-cristobalite SiO₂(101) with 4.9 single silanols per nm²: a precursor of Si binds at O–H and loses OMe as MeOH, helped by one NH₃ from the gas, which passes the proton on", "what_changes": "the rest of the precursor", "here": "SiMe₃(OMe)"}, {"series": "on α-cristobalite SiO₂(101) with 4.9 single silanols per nm²: SiMe₃(OMe) binds at O–H and loses OMe as MeOH, with or without a helper, whose own adsorption counts in energies from the gas", "what_changes": "the helping molecule", "here": "one NH₃ from the gas, which passes the proton on"}], "method": {"slab": "The slab was cut from the bulk crystal, with two sheets of tetrahedra. Its lowest layers are held at the bulk's places, and their cut bonds are capped with H. Its top was annealed with the learned potential PET-MAD-S 1.6, and r²SCAN+rVV10 then chose among several forms. The cell has r²SCAN+rVV10's own lattice constants. For this record DFT relaxed all but the 40 held atoms of the slab's 112 (Si₃₂H₁₆O₆₄), in a periodic cell of 12.86 by 12.86 Å at 99° (1.63 nm²) that is 27.5 Å high.", "dft": "Plane-wave PAW DFT in our DFT code, with a cutoff of 540 eV (around which the plane waves fade out), the Γ point alone, Gaussian smearing of 0.01 eV and a dipole correction. Each gas is one molecule in a box, at the same cutoff. Structures were converged on r²SCAN+rVV10's own forces, to 0.03 eV/Å unless a doubt says otherwise, by our optimiser, in which a learned potential only chooses the next point. Each energy is then a single point with a search for lower electronic states, magnetic ones included. The values in HSE06-D3(BJ), rev-vdW-DF2, RPBE and ωB97M-V are such single points on r²SCAN+rVV10's structures, and not those methods' own minima or saddles. RPBE has no dispersion term, so can put a state that dispersion binds, as it does a large adsorbed molecule, far too high.", "search": "Paths were searched with the potential PET-MAD (PET-MAD-S 1.6, learned from r²SCAN without spin), with D3(BJ) added. From 2 choices of reacting atoms it relaxed 224 poses with the bonds half made, tried to climb from 35 of them to saddles, and drove the bonds from 20 other starts, and found 12 paths, repeats included. A second learned potential made 184 further searches for saddles and relaxed 200 poses of the adsorbed gas. The path that is given began as the second potential's proposal. 9 of the lowest paths were then tried in DFT. The record gives one that runs downhill from the gas if there is one, and otherwise the lowest, preferring those without side reactions. Each saddle has a negative curvature in DFT, and was followed down on both sides. A lower path, or another reaction altogether, may exist. Any barrier between the gas and the path's start wasn't searched for in DFT.", "clusters": "A value “on a cluster” is the slab's in ωB97M-V, plus the named method's less ωB97M-V's on C4H19NO2Si2, which is cut from each structure around the reacting atoms, with H on its 3 cut bonds. A gas is its own cluster. Those runs are our DFT code's, all-electron and scalar-relativistic, with the functionals in x2c-TZVPPall with added diffuse functions, and with no counterpoise correction. CCSD(T) is on restricted Hartree–Fock orbitals, with a frozen core and frozen natural orbitals, in x2c-TZVPPall, and MP2 adds the step to x2c-QZVPPall with diffuse functions, without extrapolating. Whatever the cluster leaves out, such as most of a molecule's binding by dispersion, stays the hybrid's. As a test of the cut, the change from r²SCAN+rVV10 to ωB97M-V in the reaction energy differs by 0.03 eV between cluster and slab, or 8% of that value.", "zero_point_terms": "They are harmonic, from the vibrations of 13 atoms at and around the reacting bonds, with all the others held. Each is for r²SCAN+rVV10's own states, and needn't suit a method whose value is between others. None is given for a value whose free molecule isn't wholly among those atoms. ", "warnings": "The optimiser's points go through the program's interface for dynamics, which can warn of a trajectory's energy whenever the search jumps to an unrelated structure. A real change of electronic state at a given structure shows against its single point, and is then listed as a doubt."}, "known_errors": ["This sort of step missed our check against measurements. Against 4 measured apparent activation energies, of silanes with silica's OH and of water with Al–CH₃, with zero-point terms added, r²SCAN+rVV10 was off by 0.27 eV on average (31% of their mean size), and too low in 2. On the same structures the error was 0.26 eV (30%) in HSE06-D3(BJ), 0.28 eV (33%) in rev-vdW-DF2, 0.48 eV (56%) in RPBE. Of 5 differences over 0.3 eV between those cases, r²SCAN+rVV10 had the right sign in 3, and was off by 0.45 eV (55%) on average. One reference was measured in supercritical CO₂, and one is our slope through two measured rates. No barrier of a metal precursor, or on a nitride, was checked. As a rough test of energies, one molecule's ligand exchanges in r²SCAN+rVV10 released this share of a whole cycle's measured heat, which includes the film's condensation: 72% for Al₂O₃.", "In 97 random steps of this kind, searched with one potential, a second search with twice the tries found a path more than 0.1 eV lower, or one with no barrier, in 16, where barriers averaged 0.9 eV. Three slower ones hadn't ended, and neither search can find a mechanism that wasn't among its routes.", "On our structures, mostly of non-metals, VASP's single points repeated 133 of r²SCAN+rVV10's barriers to 0.008 eV on average (1% of their mean size), and 159 reaction energies to 0.012 eV (1%). A finer k-mesh moved such values by under 0.01 eV on average (under 1%), and by 0.17 eV at most.", "Energies are electronic ones, extrapolated to no smearing, with no zero-point, thermal or entropy terms and no spin–orbit coupling. They hold for this slab and coverage, and the slab's size wasn't varied for this case."], "doubts": ["Some of these results are doubtful; see the notes after them."], "reacting_bonds": {"site_and_mechanism": "at an OH bonded to one Si, with that group's own hydrogen, with NH₃ passing the proton on", "bonds_to_form": ["H109–N131", "H132–O127", "Si113–O105"], "bonds_to_break": ["N131–H132", "O105–H109", "Si113–O127"]}, "outcome": "One saddle was found on the path.", "values": [{"quantity": "barrier, for a later part of the step", "definition": "The energy of the saddle less that of the adsorbed complex. The path itself starts 1.16 eV above the latter, and no barrier between those two was calculated.", "eV": {"r²SCAN+rVV10": 1.23, "CCSD(T) on a cluster": 1.32, "HSE06-D3(BJ)": 1.34, "rev-vdW-DF2": 1.33, "RPBE": 1.63, "ωB97M-V": 1.29}, "agreement": "The slab's 4 methods with dispersion span 0.11 eV, or 9% of r²SCAN+rVV10's value.", "zero_point_term_to_add_eV": {"r²SCAN+rVV10": -0.05}}, {"quantity": "saddle's energy from the gas, for a later part of the step", "definition": "The energy of the saddle less that of the reactants apart. It's negative where the saddle lies below the gas's level.", "eV": {"r²SCAN+rVV10": -0.31, "CCSD(T) on a cluster": -0.15, "HSE06-D3(BJ)": -0.23, "rev-vdW-DF2": -0.13, "RPBE": 1.29, "ωB97M-V": -0.17}, "agreement": "The slab's 4 methods with dispersion agree on the sign, and span 0.18 eV, or 58% of r²SCAN+rVV10's value. RPBE, without dispersion, has the opposite sign to r²SCAN+rVV10."}, {"quantity": "reverse barrier, for a part of the step", "definition": "The energy of the saddle less that of the path's end.", "eV": {"r²SCAN+rVV10": 1.18, "CCSD(T) on a cluster": 1.27, "HSE06-D3(BJ)": 1.25, "rev-vdW-DF2": 1.17, "RPBE": 1.29, "ωB97M-V": 1.25}, "agreement": "The slab's 4 methods with dispersion span 0.08 eV, or 7% of r²SCAN+rVV10's value.", "zero_point_term_to_add_eV": {"r²SCAN+rVV10": -0.07}}, {"quantity": "adsorption energy", "definition": "The energy of the adsorbed complex less that of the reactants apart. It's negative where the gas binds, before it reacts. Only places near the reacting sites were searched.", "eV": {"r²SCAN+rVV10": -1.54, "CCSD(T) on a cluster": -1.47, "HSE06-D3(BJ)": -1.57, "rev-vdW-DF2": -1.46, "RPBE": -0.34, "ωB97M-V": -1.47}, "agreement": "The slab's 4 methods with dispersion agree on the sign, and span 0.11 eV, or 7% of r²SCAN+rVV10's value. RPBE, without dispersion, has the same sign as r²SCAN+rVV10."}, {"quantity": "reaction energy", "definition": "The energy of the products apart less that of the reactants apart. It's negative where the step releases energy. The surface after was relaxed from this path's end, and may not be in its lowest form.", "eV": {"r²SCAN+rVV10": -0.33, "CCSD(T) on a cluster": -0.38, "HSE06-D3(BJ)": -0.46, "rev-vdW-DF2": -0.29, "RPBE": -0.08, "ωB97M-V": -0.36}, "agreement": "The slab's 4 methods with dispersion agree on the sign, and span 0.17 eV, or 52% of r²SCAN+rVV10's value. RPBE, without dispersion, has the same sign as r²SCAN+rVV10."}, {"quantity": "reaction energy to the lowest product found", "definition": "The same equation's energy, to the lowest product of a separate search over sites and conformers, which a learned potential proposed and DFT relaxed. No path to that product was calculated. This case's series take this value. Its route or site, before it relaxed: at an OH bonded to one Si, with that group's own hydrogen, with NH₃ passing the proton on. In it O98 is bonded to Si74 and Si113; Si113 is bonded to O98, C122, C118 and C114.", "eV": {"r²SCAN+rVV10": -0.45, "HSE06-D3(BJ)": -0.59, "rev-vdW-DF2": -0.42, "RPBE": -0.09, "ωB97M-V": -0.49}, "agreement": "The slab's 4 methods with dispersion agree on the sign, and span 0.17 eV, or 38% of r²SCAN+rVV10's value. RPBE, without dispersion, has the same sign as r²SCAN+rVV10."}, {"quantity": "reaction energy before anything leaves", "definition": "The energy of the path's end less that of the reactants apart.", "eV": {"r²SCAN+rVV10": -1.49, "CCSD(T) on a cluster": -1.42, "HSE06-D3(BJ)": -1.49, "rev-vdW-DF2": -1.3, "RPBE": 0.0, "ωB97M-V": -1.43}, "agreement": "The slab's 4 methods with dispersion agree on the sign, and span 0.19 eV, or 13% of r²SCAN+rVV10's value."}, {"quantity": "desorption energy of what leaves", "definition": "The energy of the products apart less that of the path's end. It includes the surface's relaxation afterwards, and no barrier to it was searched for.", "eV": {"r²SCAN+rVV10": 1.15, "CCSD(T) on a cluster": 1.04, "HSE06-D3(BJ)": 1.02, "rev-vdW-DF2": 1.01, "RPBE": -0.08, "ωB97M-V": 1.06}, "agreement": "The slab's 4 methods with dispersion agree on the sign, and span 0.14 eV, or 12% of r²SCAN+rVV10's value. RPBE, without dispersion, has the opposite sign to r²SCAN+rVV10."}], "notes": ["No rate is given, since the barrier or the vibrations that were calculated don't support one."], "states": {"about": "All of these are r²SCAN+rVV10's, unless a key names another method. An atom's number is its place in the cell, and a bonded neighbour is any atom within about 1.3 times the sum of the covalent radii, which at a saddle can be a mere contact. Energies count from the surface before the step, with any arriving gas far away. An imaginary wavenumber is from DFT's curvature along a direction that the optimiser's model gave, so its size is a lower limit. Stiff vibrations are the harmonic ones above 1300 cm⁻¹, of the atoms around the reacting bonds alone. A slab's gap and edges are those of the whole thin slab at its k-points, surface states and underside included, so they aren't the material's own. Where a molecule has no bound empty level, its LUMO is a state of its box. The dipole is the whole cell's, and is positive where its positive end is on top.", "in_order": [{"state": "the surface before the step", "is": "a minimum", "lengths_Å": {"O105–H109": 0.96}, "stiff_vibrations_per_cm": [3799], "bonded_neighbours_Å": {"O105": "H109 0.96, Si81 1.63", "H109": "O105 0.96"}, "bader_charges_e": {"O105": -1.45, "H109": 0.62}, "gap_eV": {"r²SCAN+rVV10": 6.72, "HSE06-D3(BJ)": 7.77}, "band_edges_from_the_vacuum_eV": {"r²SCAN+rVV10": {"highest_filled": -8.31, "lowest_empty": -1.59}, "HSE06-D3(BJ)": {"highest_filled": -9.17, "lowest_empty": -1.4}}, "dipole_e_Å": -0.08}, {"state": "the first arriving gas", "is": "a molecule of SiC₄H₁₂O", "lengths_Å": {"Si113–O127": 1.65}, "bonded_neighbours_Å": {"Si113": "O127 1.65, C114 1.86, C118 1.87, C122 1.87", "O127": "C126 1.41, Si113 1.65"}, "bader_charges_e": {"Si113": 3.05, "O127": -1.42}, "homo_lumo_gap_eV": {"r²SCAN+rVV10": 6.26, "HSE06-D3(BJ)": 6.7}}, {"state": "the second arriving gas", "is": "a molecule of NH₃", "lengths_Å": {"N131–H132": 1.01}, "stiff_vibrations_per_cm": [1670, 1671, 3475, 3592, 3594], "bonded_neighbours_Å": {"N131": "H134 1.01, H132 1.01, H133 1.01", "H132": "N131 1.01"}, "bader_charges_e": {"N131": -1.05, "H132": 0.35}, "homo_lumo_gap_eV": {"r²SCAN+rVV10": 6.23, "HSE06-D3(BJ)": 6.76}}, {"state": "the adsorbed complex", "is": "a minimum off the path, the lowest that was found with the gas whole, which may lie at another site", "energy_eV": -1.54, "lengths_Å": {"H132–O127": 2.43, "N131–H132": 1.02, "Si113–O127": 1.68, "N131–H110": 1.61, "O127–H102": 1.66}, "stiff_vibrations_per_cm": [1652, 1674, 3445, 3541, 3582, 3798], "bonded_neighbours_Å": {"H102": "O98 0.98", "H110": "O106 1.03", "Si113": "O127 1.68, C118 1.86, C114 1.86, C122 1.86", "O127": "C126 1.43, Si113 1.68", "N131": "H134 1.01, H132 1.02, H133 1.02", "H132": "N131 1.02"}, "bader_charges_e": {"H102": 0.65, "H110": 0.65, "Si113": 3.04, "O127": -1.41, "N131": -1.1, "H132": 0.39, "sum over the atoms from the gas": 0.13}, "gap_eV": {"r²SCAN+rVV10": 5.99, "HSE06-D3(BJ)": 6.82}, "dipole_e_Å": 0.58}, {"state": "the path's start", "is": "a minimum", "energy_eV": -0.38, "lengths_Å": {"H109–N131": 1.02, "H132–O127": 1.44, "Si113–O105": 1.95, "N131–H132": 1.12, "O105–H109": 2.82, "Si113–O127": 1.75}}, {"state": "the saddle", "is": "a saddle", "energy_eV": -0.31, "lengths_Å": {"H109–N131": 1.02, "H132–O127": 1.13, "Si113–O105": 1.82, "N131–H132": 1.38, "O105–H109": 3.05, "Si113–O127": 1.87}, "angles_deg": {"H132–N131–H109": 108, "O105–H109–N131": 95, "N131–H132–O127": 173, "Si113–O127–H132": 123, "H109–O105–Si113": 114, "O127–Si113–O105": 79}, "imaginary_wavenumber_per_cm": 87, "stiff_vibrations_per_cm": [1385, 1625, 1659, 1749, 3458, 3556, 3567], "bonded_neighbours_Å": {"O105": "Si81 1.58, Si113 1.82", "H109": "N131 1.02", "Si113": "O105 1.82, O127 1.87, C122 1.89, C118 1.92, C114 1.93", "O127": "H132 1.13, C126 1.43, Si113 1.87", "N131": "H134 1.01, H133 1.02, H109 1.02", "H132": "O127 1.13"}, "bader_charges_e": {"O105": -1.67, "H109": 0.44, "Si113": 3.07, "O127": -1.31, "N131": -1.1, "H132": 0.61}, "gap_eV": {"r²SCAN+rVV10": 4.6, "HSE06-D3(BJ)": 5.34}, "dipole_e_Å": 0.29}, {"state": "the path's end", "is": "a minimum", "energy_eV": -1.49, "lengths_Å": {"H109–N131": 1.02, "H132–O127": 1.0, "Si113–O105": 1.65, "N131–H132": 1.81, "O105–H109": 2.86, "Si113–O127": 3.13}, "stiff_vibrations_per_cm": [1496, 1664, 1668, 3136, 3454, 3555, 3575], "bonded_neighbours_Å": {"O105": "Si81 1.60, Si113 1.65", "H109": "N131 1.02", "Si113": "O105 1.65, C114 1.86, C122 1.87, C118 1.87", "O127": "H132 1.00, C126 1.42", "N131": "H134 1.01, H133 1.01, H109 1.02", "H132": "O127 1.00"}, "bader_charges_e": {"O105": -1.69, "H109": 0.39, "Si113": 3.06, "O127": -1.19, "N131": -1.09, "H132": 0.62}, "gap_eV": {"r²SCAN+rVV10": 5.45, "HSE06-D3(BJ)": 6.47}, "dipole_e_Å": 0.47}, {"state": "the surface after the step", "is": "a minimum", "lengths_Å": {"Si113–O105": 1.65}, "bonded_neighbours_Å": {"O105": "Si81 1.60, Si113 1.65", "Si113": "O105 1.65, C122 1.86, C114 1.86, C118 1.87"}, "bader_charges_e": {"O105": -1.69, "Si113": 3.06}, "gap_eV": {"r²SCAN+rVV10": 6.02, "HSE06-D3(BJ)": 6.81}, "band_edges_from_the_vacuum_eV": {"r²SCAN+rVV10": {"highest_filled": -7.19, "lowest_empty": -1.17}, "HSE06-D3(BJ)": {"highest_filled": -7.87, "lowest_empty": -1.05}}, "dipole_e_Å": 0.32}, {"state": "the first leaving gas", "is": "a molecule of CH₄O", "lengths_Å": {"H132–O127": 0.96}, "stiff_vibrations_per_cm": [1360, 3831], "bonded_neighbours_Å": {"O127": "H132 0.96, C126 1.42", "H132": "O127 0.96"}, "bader_charges_e": {"O127": -1.11, "H132": 0.56}, "homo_lumo_gap_eV": {"r²SCAN+rVV10": 6.43, "HSE06-D3(BJ)": 7.07}}, {"state": "the second leaving gas", "is": "a molecule of NH₃", "lengths_Å": {"H109–N131": 1.01}, "stiff_vibrations_per_cm": [1668, 1670, 3473, 3591, 3593], "bonded_neighbours_Å": {"H109": "N131 1.01", "N131": "H133 1.01, H109 1.01, H134 1.01"}, "bader_charges_e": {"H109": 0.35, "N131": -1.05}, "homo_lumo_gap_eV": {"r²SCAN+rVV10": 6.23, "HSE06-D3(BJ)": 6.76}}]}, "structures": {"about": "Positions in Å of the reacting groups and the atoms that hold them, with the vacuum along +z. The slab is periodic in its plane, so two bonded atoms may be printed a cell apart. The minima and saddles are r²SCAN+rVV10's.", "the path's start": "Si81 5.09 12.18 12.87; O105 4.97 11.46 14.26; H109 7.73 11.90 13.92; Si113 4.27 11.59 16.08; C114 3.72 11.70 17.93; H115 2.62 11.76 17.93; H116 4.07 12.60 18.44; H117 3.98 10.84 18.56; C118 3.43 13.21 15.55; H119 2.78 12.97 14.71; H120 2.85 13.65 16.37; H121 4.16 13.95 15.21; C122 3.40 9.92 15.79; H123 2.46 9.87 16.33; H124 4.03 9.14 16.24; H125 3.24 9.62 14.75; C126 6.55 11.40 17.73; O127 5.98 11.56 16.44; H128 7.64 11.37 17.62; H129 6.23 10.46 18.19; H130 6.29 12.23 18.39; N131 7.99 11.63 14.87; H132 7.07 11.64 15.50; H133 8.37 10.68 14.86; H134 8.70 12.28 15.21", "the saddle": "Si81 5.09 12.20 12.83; O105 4.97 11.42 14.20; H109 7.97 11.88 13.84; Si113 4.44 11.42 15.94; C114 4.35 11.59 17.86; H115 3.32 11.84 18.11; H116 4.97 12.42 18.24; H117 4.61 10.70 18.44; C118 3.56 13.09 15.63; H119 2.92 12.96 14.75; H120 2.97 13.42 16.48; H121 4.28 13.88 15.38; C122 3.36 9.88 15.80; H123 2.42 10.02 16.36; H124 3.85 9.03 16.29; H125 3.12 9.54 14.78; C126 6.83 10.22 17.22; O127 6.22 10.87 16.10; H128 7.81 9.86 16.90; H129 6.22 9.37 17.52; H130 6.93 10.90 18.06; N131 8.18 11.77 14.83; H132 7.06 11.30 15.46; H133 8.97 11.13 14.89; H134 8.50 12.68 15.16", "the path's end": "Si81 5.13 12.31 12.82; O105 4.97 11.67 14.28; H109 7.81 12.04 14.40; Si113 4.34 11.82 15.79; C114 5.66 12.29 17.01; H115 5.21 12.52 17.98; H116 6.19 13.18 16.68; H117 6.38 11.49 17.16; C118 3.09 13.21 15.71; H119 2.31 12.88 15.03; H120 2.65 13.42 16.69; H121 3.56 14.13 15.33; C122 3.45 10.24 16.26; H123 2.45 10.44 16.65; H124 3.99 9.68 17.02; H125 3.38 9.58 15.39; C126 6.75 8.62 16.60; O127 6.34 9.43 15.51; H128 7.78 8.27 16.47; H129 6.08 7.77 16.66; H130 6.69 9.18 17.55; N131 8.26 11.41 15.06; H132 7.07 10.08 15.30; H133 9.16 11.18 14.66; H134 8.44 11.96 15.89"}, "notes_on_the_results": {"doubts": ["The path's start lies 1.16 eV above the adsorbed complex. No path up to it was converged, so a higher saddle may lie there. Or a much easier way may start from that complex.", "At the path's start O105–H109 parted already. No saddle was located for that, and one may lie higher.", "Another proposed path, which might be lower, came to nothing in DFT. It reacted in another way first."]}, "run_times": ["search for the step's paths with the learned potential PET-MAD and D3(BJ) (134 atoms): 14,488 s on 16 vCPUs (AMD EPYC).", "first guesses at the step's saddles with the learned potential PET-MAD and D3(BJ) (134 atoms): 469 s on 16 vCPUs (AMD EPYC).", "searches for saddles and their ends with a learned potential, and not DFT, 3 runs (134 atoms): 25 to 544 s each on one shared H100.", "turning groups about their bonds, with no energies: 5 s on 4 vCPUs (AMD EPYC).", "relaxations with a learned potential, and not DFT, 2 runs (124 to 134 atoms): 30 to 42 s each on one shared H100.", "checks of the proposed structures with the learned potential PET-MAD and D3(BJ), 2 runs (134 atoms): 71 to 797 s each on 8 vCPUs (AMD EPYC).", "r²SCAN+rVV10 relaxation in our DFT code, with the learned potential PET-MAD choosing the steps, 11 runs (112 to 134 atoms): 40 to 200 s each on 16 vCPUs (AMD EPYC, Intel Xeon).", "r²SCAN+rVV10 single point in our DFT code, with a search for lower electronic states, 14 runs (112 to 134 atoms): 43 to 133 s each on 16 vCPUs (AMD EPYC, Intel Xeon).", "r²SCAN+rVV10 relaxation of a molecule in our DFT code, with the learned potential PET-MAD choosing the steps, 5 runs (4 to 18 atoms): 14 to 40 s each on 8 vCPUs (AMD EPYC, Intel Xeon).", "r²SCAN+rVV10 single point of a molecule in our DFT code, with a search for lower electronic states, 5 runs (4 to 18 atoms): 18 to 50 s each on 8 vCPUs (AMD EPYC).", "r²SCAN+rVV10 search for saddles and their ends in our DFT code, with the learned potential PET-MAD choosing the steps, 2 runs (134 atoms): 853 to 5,048 s each on 16 vCPUs (AMD EPYC).", "search for the lowest product with the learned potential PET-MAD and D3(BJ) (134 atoms): 536 s on 16 vCPUs (AMD EPYC).", "rev-vdW-DF2 single point in our DFT code, with a search for lower electronic states, 2 runs (112 to 124 atoms): 34 to 77 s each on 16 vCPUs (AMD EPYC).", "RPBE single point in our DFT code, with a search for lower electronic states, 2 runs (112 to 124 atoms): 29 to 38 s each on 16 vCPUs (AMD EPYC).", "HSE06-D3(BJ) single point in our DFT code, with a search for lower electronic states, 2 runs (112 to 124 atoms): 18 s each on one H200.", "ωB97M-V single point in our DFT code, with a search for lower electronic states, 2 runs (112 to 124 atoms): 29 s each on one H200.", "rev-vdW-DF2 single point of a molecule in our DFT code, with a search for lower electronic states, 4 runs (4 to 18 atoms): 10 to 39 s each on 8 vCPUs (AMD EPYC, Intel Xeon).", "RPBE single point of a molecule in our DFT code, with a search for lower electronic states, 4 runs (4 to 18 atoms): 6 to 22 s each on 8 vCPUs (AMD EPYC).", "HSE06-D3(BJ) single point of a molecule in our DFT code, with a search for lower electronic states, 4 runs (4 to 18 atoms): 11 to 59 s each on 8 vCPUs (AMD EPYC).", "ωB97M-V single point of a molecule in our DFT code, with a search for lower electronic states, 4 runs (4 to 18 atoms): 31 to 114 s each on 8 vCPUs (AMD EPYC).", "rev-vdW-DF2 single points on 4 structures in our DFT code, with a search for lower electronic states (134 atoms): 253 s on 16 vCPUs (AMD EPYC).", "RPBE single points on 4 structures in our DFT code, with a search for lower electronic states (134 atoms): 194 s on 16 vCPUs (Intel Xeon).", "HSE06-D3(BJ) single points on 4 structures in our DFT code, with a search for lower electronic states (134 atoms): 76 s on one H200.", "ωB97M-V single points on 4 structures in our DFT code, with a search for lower electronic states (134 atoms): 97 s on one H200.", "r²SCAN+rVV10 force constants by finite differences in our DFT code, 5 runs (112 to 134 atoms): 117 to 1,031 s each on 16 vCPUs (AMD EPYC, Intel Xeon).", "r²SCAN+rVV10 force constants by finite differences in our DFT code, 4 runs (4 to 18 atoms): 44 to 220 s each on 8 vCPUs (AMD EPYC).", "single points of a molecule or a capped cluster in HSE06-D3(BJ), ωB97M-V, r²SCAN+rVV10, in a triple-zeta basis, in our DFT code, 9 runs (4 to 28 atoms): 3 to 25 s each on 8 vCPUs (AMD EPYC, Intel Xeon).", "CCSD(T) of a molecule or a capped cluster in a triple-zeta basis, with MP2 in a quadruple-zeta one, in our DFT code, 4 runs (4 to 6 atoms): 5 to 9 s each on 8 vCPUs (AMD EPYC).", "CCSD(T) of a molecule or a capped cluster in a triple-zeta basis, with MP2 in a quadruple-zeta one, in our DFT code, 5 runs (18 to 28 atoms): 34 to 355 s each on 16 vCPUs (AMD EPYC)."]}